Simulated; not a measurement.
{"formula": "Mg2GeO4", "space_group": "Imma", "property": "point defect", "of": {"defect": "Sb on Ge's site"}, "method": {"name": "HSE06 supercell at one k-point, with the atoms held where r²SCAN left them after a search in PBEsol, and corrected for its size", "program": "VASP 6.6.1, with our DFT code for the band gap and the permittivities, and pydefect 0.10.1 for the correction"}, "notes": ["Charges from +1 to −1 were calculated, in a supercell of 84 atoms whose images lie 10.2 Å apart. There, at one mean-value k-point, away from Γ, VASP relaxed eleven defect structures with PBEsol, and then, with r²SCAN, the best at each charge that the defect held. A relaxation stops, often at its first step in the second functional, once it is predicted to gain under 4 meV more in the first or 8 meV in the second, and that gain is counted. One that runs out of steps may have up to 50 meV left. The size correction (after Kumagai and Oba) uses a static permittivity of 7.1 to 12.8 by axis.", "Only the nearest neighbours are listed, so longer bonds may be left out.", "The remaining notes are on the crystal's structure and ground state.", "The gap in r²SCAN is typically 20 to 30% too narrow, by our tests."], "caution": "Some of these results are doubtful; see the notes after them.", "values": {"host_band_gap_eV": 4.93, "stable_charges": null, "transition_levels": [{"charges": "+1/-1", "above_valence_band_eV": null, "below_conduction_band_eV": null}]}, "structure": {"cell": {"a": 5.891, "b": 5.871, "c": 8.355}, "sites": [["Mg", "4c", 0.25, 0.25, 0.25], ["Mg", "4e", 0, 0.25, 0.6396], ["Ge", "4a", 0, 0, 0], ["O", "8h", 0, 0.0141, 0.2208], ["O", "8i", 0.2221, 0.25, 0.0007]], "relaxed_in": "r²SCAN", "starting_structure": "a guess, made by putting other elements into another crystal's structure, and relaxing or resizing it with learned potentials"}, "ground_state": {"method": "r²SCAN", "program": "our DFT code", "energy_above_hull_meV_per_atom": 52, "magnetic_order": "none"}, "notes_on_the_results": {"notes": ["VASP then ran HSE06 on three of the defect's structures and on the perfect cell, with the atoms held. Those are the states that were stable in r²SCAN or might become so, and the hybrid hasn't tested any other charge. The valence-band top is the perfect cell's highest level, moved by r²SCAN's step from its k-point to the true top, and the gap of 4.9 eV is HSE06's by our DFT code.", "As the Fermi level rises through the gap, the defect's charge seems to go from +1 to −1. (+1/−1) isn't settled: at a charge of 0, the study in r²SCAN, with self-interaction taken out, traps its electron, and the hybrid binds it less than that study does, and by under 0.6 eV if at all, on a structure from that study. Whatever that state's energy, the charges +1 and −1 cross 4.55 eV above the valence-band top and 0.38 eV below the conduction-band bottom, so the donor level is at least that deep. The charge of −1 may not be stable at all, since the state at a charge of 0 may lie lower.", "Counting from the valence-band top, the study from r²SCAN's energies, in the same gap, has (+1/0) at 3.94 eV. That study's energy at a charge of 0 isn't plain r²SCAN's, whose self-interaction tends to spread a carrier. The trapped electron's energy is taken from its orbital, as calculated in the same structure without that carrier. Not all of that study's levels are settled.", "At a charge of +1, it has 6 O at 1.94 to 2.01 Å, where Ge had 6 O at 1.85 to 1.97 Å. At a charge of −1, it has 6 O at 2.19 to 2.29 Å, where Ge had 6 O at 1.85 to 1.97 Å.", "With self-interaction taken out, the study in r²SCAN traps an electron 0.98 eV from the conduction-band bottom, at a charge of 0. Methods can differ by half an eV or more on such a carrier, even on one structure.", "These further numbers aren't settled. A state at a charge of 0 isn't counted, since a carrier is bound less than in r²SCAN with its self-interaction taken out. If it is counted, then by HSE06's own states, at +1, 0 and −1, the metastable (+1/0) lies 0.20 eV below the conduction-band bottom.", "No starting structure put a second electron into the first one's distortion, so a state with two may lie lower than any here, which would deepen its level or add one.", "HSE06 often makes so wide a gap too narrow, by a few tenths of an eV or, in the widest, by over 2 eV, so levels may lie further from one edge or both than is given, and one just inside the true gap may be missed.", "The remaining notes are on the crystal's structure and ground state.", "The crystal lies 52 meV per atom above another structure of this formula, a measured one (COD 9010486) in space group Fd-3m."], "on_the_method": {"known_error": "Twenty donors' levels were 0.13 eV from measured ones on average, but the eight deeper than 0.1 eV were 0.3 off and the worst 1.2."}}, "run_times": {"this_property": ["Our DFT code, r²SCAN single point (14 atoms, 72 k-points): 4 s on 4 vCPUs (AMD EPYC).", "Our DFT code, HSE06 single point with band energies (14 atoms, 48 k-points, bands at 2 k-points): 36 s on 16 vCPUs (AMD EPYC).", "Our DFT code, r²SCAN single point with band energies (14 atoms, 5×5×5 k-mesh, bands at 4 k-points): 5 s on 4 vCPUs (AMD EPYC).", "Our DFT code, r²SCAN DFPT Γ-point phonons, permittivity and Born charges with their ground state (14 atoms, 72 k-points, further k-points of its own for the field's response): 20 s on 16 vCPUs (AMD EPYC).", "pydefect, finite-size charge corrections, 16 runs: 2 s each on 4 vCPUs, summing to 32 s.", "Its runs, timed or not, include those on the perfect crystal, and the semilocal search for the defect's structures."]}}